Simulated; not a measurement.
{"material": "amorphous Ti₃₈Zr₂₈Y₂₁Lu₁₃ oxide", "nominal_atomic_percent": {"Lu": 4.59, "O": 64.66, "Ti": 13.43, "Y": 7.42, "Zr": 9.89}, "how_its_cells_were_made": "The learned potential PET-MAD-S 1.6 cooled 6 melts of about 100 atoms (starting temperature 3700 to 4500 K) at 81 to 98 K/ps, with its pressure corrected to DFT's, to 45% of their starting temperature, and then to 300 K in a few ps. VASP, in r²SCAN+rVV10 without spin, then relaxed each glass's atoms and volume at 0 K. Springs kept the hot anions from pairing. So fast a quench leaves more disorder than a real glass has, and the composition may really crystallise or unmix.", "cell": "Number 3 of 6. One cell's values scatter about the glass's.", "atoms_in_the_cell": {"Lu": 5, "O": 64, "Ti": 13, "Y": 7, "Zr": 10}, "structure": {"method": "A learned potential's quench, last relaxed in r²SCAN+rVV10 by our DFT code.", "cubic_cell_side_angstrom": 10.647, "positions_angstrom": {"Lu": [[7.91, 1.64, 7.44], [9.22, 10.54, 10.11], [9.18, 6.51, 9.88], [9.44, 1.79, 2.6], [6.66, 3.29, 10.15]], "O": [[7.3, 6.25, 8.73], [0.27, 6.05, 4.16], [5.6, 8.61, 6.22], [5.03, 2.08, 0.62], [9.26, 6.48, 1.43], [9.04, 10.48, 7.97], [6.51, 10.48, 7.42], [8.37, 8.54, 9.95], [8.48, 4.53, 10.55], [6.49, 6.93, 0.43], [5.81, 1.91, 8.54], [2.55, 2.99, 10.18], [9.65, 3.49, 3.93], [4.87, 1.53, 3.32], [2.77, 1.96, 7.77], [3.13, 7.47, 9.09], [2.46, 8.8, 2.63], [8.74, 7.28, 3.74], [4.13, 9.54, 4.21], [8.7, 9.01, 5.61], [5.19, 4.31, 8.91], [0.44, 0.82, 10.54], [5.72, 8.63, 9.17], [1.3, 6.26, 1.78], [5.57, 7.48, 3.18], [5.34, 9.8, 1.42], [6.7, 1.78, 5.68], [1.26, 10.41, 8.06], [2.98, 8.89, 6.72], [2.8, 0.18, 0.74], [7.65, 8.61, 1.87], [6.73, 5.22, 3.67], [3.9, 7.51, 0.91], [9.52, 10.48, 1.69], [3.04, 3.58, 2.38], [3.13, 6.65, 5.0], [0.6, 8.34, 5.9], [1.11, 1.31, 2.83], [4.2, 1.05, 5.98], [3.2, 4.51, 7.39], [7.88, 3.6, 8.18], [1.21, 5.78, 6.94], [6.89, 0.03, 10.38], [6.11, 4.44, 6.26], [6.8, 10.38, 3.61], [4.92, 6.59, 7.57], [7.56, 6.74, 6.15], [9.4, 0.52, 4.29], [3.85, 10.42, 8.66], [1.02, 8.61, 0.12], [4.04, 3.63, 5.15], [9.67, 7.42, 7.81], [10.45, 3.26, 1.26], [0.19, 3.59, 8.87], [8.51, 1.91, 10.02], [3.13, 5.32, 10.48], [7.26, 2.14, 2.25], [9.25, 4.96, 6.34], [1.44, 3.67, 4.98], [1.81, 0.11, 5.33], [9.84, 2.11, 6.46], [5.43, 4.67, 0.78], [0.14, 8.83, 3.21], [0.8, 6.27, 9.67]], "Ti": [[3.85, 3.66, 0.78], [4.41, 8.26, 7.78], [4.36, 8.62, 2.4], [5.64, 0.13, 8.98], [2.14, 7.18, 0.35], [7.5, 5.13, 7.29], [10.47, 7.09, 2.69], [9.7, 3.25, 10.25], [5.86, 0.99, 1.92], [2.45, 5.11, 5.8], [6.79, 8.79, 0.3], [10.24, 3.6, 5.6], [2.75, 0.26, 6.99]], "Y": [[10.3, 10.51, 6.17], [7.65, 8.49, 7.64], [0.96, 4.27, 2.74], [2.86, 1.88, 4.15], [6.19, 3.22, 4.16], [1.17, 8.04, 8.1], [5.54, 6.53, 5.24]], "Zr": [[1.83, 4.66, 8.93], [2.26, 8.66, 4.69], [4.65, 3.1, 7.15], [9.63, 6.97, 5.71], [5.0, 6.17, 9.8], [7.29, 6.52, 2.31], [1.09, 10.29, 1.68], [8.62, 9.49, 3.52], [5.72, 10.5, 5.28], [2.22, 1.02, 9.73]]}}, "density": {"method": "The volume that VASP's r²SCAN+rVV10 gave after the learned potential's quench.", "known_error": "It was 4% from the measured density (root mean square) in 45 oxide glasses and dense films.", "g_per_cm3": 5.58}, "thermal_conductivity": {"method": "Calculated by the harmonic theory of Allen and Feldman, in r²SCAN+rVV10 without spin, by our plane-wave PAW DFT code. That relaxed the cell's atoms again at its volume, to 0.003 eV/Å, and found its force constants by perturbation theory, at 500 eV and Γ. They were interpolated to 4×4×4 wavevectors, with the long-ranged forces of the Born charges. A mode's diffusivity sums its couplings to the others by the heat flux, and we gave that sum's delta function a Gaussian's standard deviation of 1.1 meV, which is four spacings of the lower half of the modes. The modes have Bose–Einstein statistics, and the structure is frozen at every temperature. Anharmonicity, the long free paths of sound waves, any electrons' heat and a film's interfaces are left out.", "known_error": "It usually reads low, and it failed its check on films. For about 55 bulk oxide glasses at room temperature, it gave a median 0.8 of the measured value, and 0.65 to 1.1 for eight in ten. About a quarter of those were measured as diffusivities, which we multiplied by our own heat capacities. For 19 oxide and nitride films the median was 0.8 too, but that range was 0.5 to 1.6, and it predicted the changes between one laboratory's films no better than assuming none. In–Zn and In–Ga–Zn oxides read 0.45 to 0.75, and no oxide of Hf or Zr could be checked. Other temperatures are nearly unchecked, and the cold values can be much lower still, as Si₃N₄'s was at 100 K.", "at_300_k_w_per_m_k": 0.981, "along_x_y_and_z_at_300_k_w_per_m_k": [0.969, 0.97, 1.0], "by_temperature_w_per_m_k": {"100 K": 0.461, "150 K": 0.66, "200 K": 0.805, "250 K": 0.908, "300 K": 0.981, "400 K": 1.07, "500 K": 1.12, "600 K": 1.16}}, "dielectric_response": {"method": "Perturbation theory in r²SCAN+rVV10 by our DFT code, on a shifted 2×2×2 mesh, with the ions' part from the harmonic modes at Γ. One soft mode can dominate that part in a cell.", "known_error": "These weren't themselves checked against measurements. In 356 oxide cells both constants were a median 2% above those of a method in VASP, whose static constant erred by about 25% against measured oxides. That one was 1.6 to 1.8 times too high for five of nine films with much La or Zr, and only 0.4 to 0.6 of the four highest measured constants, those of Nb₂O₅, SrTa₂O₆, LaLuO₃ and a bismuth borate.", "electronic_dielectric_constant": 4.73, "static_dielectric_constant": 23.5, "mean_born_charges_e": {"Lu": 3.95, "O": -2.5, "Ti": 4.67, "Y": 3.96, "Zr": 5.18}}, "run_times": ["r²SCAN+rVV10 relaxation, perturbation theory with a field and Allen–Feldman sums in our DFT code (99 atoms): 573 s on 16 vCPUs (AMD EPYC)."]}